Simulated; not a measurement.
{"formula": "ScCu4In", "space_group": "F-43m", "property": "Bader charges", "method": {"name": "r²SCAN, with Bader's analysis of the density", "program": "our DFT code", "known_error": "In our tests on over 100 crystals, our DFT code's and VASP's mean charges of an element differed by 0.01 e in the median, and by about 0.3 e at most, in perchlorates, where our DFT code's match a calculation with all the electrons."}, "notes": ["A Bader charge is not an oxidation state: in a salt it's usually smaller, and in an alloy it also counts how the atoms share the space.", "Our own script averages the atoms' charges, and gives any maximum of the density on a bond between two like atoms of a non-metal or metalloid to those atoms.", "Electrons between the atoms, as in an electride, count as an atom's unless the density has a maximum there."], "values": {"mean_charges_e": {"Sc": 1.57, "Cu": -0.38, "In": -0.07}, "mean_basin_volumes_Å3": {"Sc": 11.0, "Cu": 13.9, "In": 19.7}}, "structure": {"cell": {"a": 7.014}, "sites": [["Sc", "4a", 0, 0, 0], ["Cu", "16e", 0.6251, 0.6251, 0.6251], ["In", "4c", 0.25, 0.25, 0.25]], "relaxed_in": "r²SCAN", "starting_structure": "a calculated one from the Materials Project"}, "ground_state": {"method": "r²SCAN", "program": "our DFT code", "energy_above_hull_meV_per_atom": 0, "magnetic_order": "none"}, "run_times": {"this_property": ["Our DFT code, r²SCAN single point with Bader charges (6 atoms, 1,024 k-points): 7 s on 4 vCPUs (AMD EPYC)."]}}